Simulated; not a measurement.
{"property": "XPS core-level shifts at a defect", "host": "zinc-blende GaAs", "formula": "GaAs", "space_group": "F-43m", "defect": "Ta on a site of Ga", "symbol": "Ta_Ga(+2)", "charge": 2, "series": ["Core-level shifts of the host's atoms around a guest on a site of Ga in zinc-blende GaAs"], "method": "Every value is calculated by DFT, and not measured, in the plane-wave PAW program VASP 6.6.1. The cell has 216 sites, on a lattice from r²SCAN in our DFT code, with one mean-value k-point, a cutoff of 410 eV, a finer grid for the density than usual and the PAW files As_GW, Ga_GW and Ta_pv. The Ga that gets a hole has Ga_d_GW instead, whose d shell is in the valence, both with the hole and without, but not in the relaxation or the table of atoms. The start is the lowest state of this charge in an earlier search of many sites, shapes and spins, in r²SCAN and HSE06. Its relaxation is in the meta-GGA r²SCAN, as a closed shell. That state's bonds, charges and core levels are used to choose at most three atoms, within 5.5 Å of the defect. On that structure, r²SCAN, the screened hybrid HSE06 and the GGA PBEsol give each one's binding energy as the difference of two total energies (ΔSCF), without and with a whole core hole. Its electron leaves the cell, the valence electrons relax, and the atoms and the other core electrons are held. The hole has no spin, and there is no spin–orbit coupling. Such an energy holds a constant of the PAW file, so only its shift is given, from a reference in the same supercell. Our own code aligns each cell with the perfect one by its far atoms' core levels, and takes out the potential of a charged defect's images, as Kumagai and Oba's point charges (Phys. Rev. B 89, 195205) in the crystal's calculated static permittivity. Bader charges are from critic2, with the smooth valence density summed in the whole density's basins, so they can differ from all-electron ones. The warm-ups start from neutral atoms' density, which in a charged cell draws a harmless warning from VASP's mixer (BRMIX).", "definitions": "A positive shift is to a higher binding energy. It's that between two peaks of one sample, with one Fermi level, in the limit of few defects. A defect that moves the Fermi level also moves all the peaks together, which isn't counted. A charged defect's own potential is counted, with no screening by free carriers or by a nearby defect of the other sign. The initial-state part is from the Kohn–Sham core level in the ground state, and the screening part is the rest, which is negative where the electrons screen the hole better than at the reference. The final state is the one that an SCF with a closed shell reached, and there are no satellites, widths or intensities. Few atoms lie beside a dilute defect, so a shift doesn't show that its peak could be seen. A small v is a vacancy.", "lab_check": "This method missed its lab check, whose mark was a mean miss of 25%. On 36 shifts of a host's atom with one or two known bonds changed, r²SCAN's mean miss was 0.63 eV, or 56% of the measured shifts' mean size (59% in HSE06 and 52% in PBEsol). Of the 34 that were measured at 0.3 eV or more, it gave 33 the right sign and 1 almost no shift, but it gave the smaller shift of Si–H in silicon the wrong sign. All are lines of O, C, Si, Ge or As, so no metal's line was checked, and none was measured at a lone defect in a bulk crystal. They are of the same bond at a surface, at an interface or in a film, where its strain, screening and charge differ. Our shift was too large in 13 of the 14 where our defect was charged (mostly O–H), and too small in 15 of the 22 where it was neutral. On 6 shifts between two forms of a guest, mostly in heavily doped or implanted samples, r²SCAN's mean miss was 2.55 eV (89%), with every sign right. Most of that miss is from two shifts in SiO₂ between forms of opposite charge, which it made about 2.5 times too large.", "known_error": "In our tests in r²SCAN, a cell about twice as large moved 35 shifts at 16 charged defects by a mean 0.02 eV (1.5% of their mean size) and at most 0.08, and 12 shifts at 6 neutral ones by a mean 0.04 eV (6%) and at most 0.15, at a deep defect in silicon. A cutoff of 600 eV with harder PAW files for the light elements moved 20 shifts by a mean 0.01 eV (0.7%). Like atoms' core levels in the perfect cells differ by up to 0.04 eV, and mostly by under 0.01, so a shift of under 0.1 eV means little. Searching 47 defects again, with three times the random moves, found a state that was over 0.1 eV lower at 5 of their 154 stable charges (3%), all in oxides.", "notes": ["Ta's own line isn't given, as this defect is the reference for Ta's other forms in this crystal.", "With one k-point, atoms that should be alike beside a deep defect in silicon can differ in their places and shifts, and the most shifted of them is the one given. This host's narrow gap probably gives it the same error.", "This PAW file for As freezes the shallow 3d shell that holds the hole, which can put its shifts off, above all beside O or F. "], "lines": [{"line": "As 3d", "atom": "As2", "which": "the As whose bonds the defect changes most, or one of several such, which is on or near a site of its own, 2.5 Å from the nearest part of the defect", "neighbours_in_r²SCAN": "1 Ta at 2.47 Å and 3 Ga at 2.53 Å", "Bader_charge_in_r²SCAN_e": -0.81, "against": "the line of As in the perfect crystal", "note": "With the hole the lowest empty level lies only 0.19 eV in PBEsol above the highest filled one, at this k-point, and the far atoms feel only part of the charge that they do of a hole in the perfect crystal (57% in r²SCAN and 74% in PBEsol). So some charge may have fallen towards that hole, or another final state may lie close by, and this shift is less sure.", "shift_eV": {"r²SCAN": 0.51, "HSE06": 0.56, "PBEsol": 0.44}, "agreement_between_methods": "The three methods agree on the sign. They span 0.12 eV, or 24% of their mean size.", "parts_in_r²SCAN_eV": {"initial_state": 0.54, "screening": -0.03}, "alignment_and_images_included_in_r²SCAN_eV": 0.33, "reference_sites_in_r²SCAN": [{"neighbours": "4 Ga at 2.45 Å", "Bader_charge_e": -0.67}]}, {"line": "Ga 2p", "atom": "Ga15", "which": "of the Ga at and around the defect, the one with the largest initial-state shift, which is on or near a site of its own, 4.1 Å from the nearest part of the defect", "neighbours_in_r²SCAN": "4 As at 2.44 to 2.53 Å", "Bader_charge_in_r²SCAN_e": 0.67, "against": "the line of Ga in the perfect crystal", "shift_eV": {"r²SCAN": 0.5, "HSE06": 0.52, "PBEsol": 0.46}, "agreement_between_methods": "The three methods agree on the sign. They span 0.06 eV, or 12% of their mean size.", "parts_in_r²SCAN_eV": {"initial_state": 0.53, "screening": -0.03}, "alignment_and_images_included_in_r²SCAN_eV": 0.32, "reference_sites_in_r²SCAN": [{"neighbours": "4 As at 2.45 Å", "Bader_charge_e": 0.67}]}], "structure_in_r²SCAN": {"shape": "One Ta lies on a 4-fold site of Ga, with 4 As at 2.47 to 2.48 Å.", "largest_force_eV_per_Å": 0.02, "triplet_above_the_closed_shell_at_this_structure_and_k_point_eV": 0.56, "nearest_and_most_shifted_atoms": {"columns": "atom, x, y and z (Å from the defect's middle), Bader charge (e), and initial-state shift (eV; As 3d and Ga 2p) from its own site in the perfect crystal, or for one of the defect's own atoms from its reference. The initial-state shifts of Ga are rough here, with the d shell frozen, which has moved them by up to 0.6 eV, or more than their size", "rows": ["Ta1 0.000 0.000 0.000 +1.45 –", "As2 -1.429 1.428 -1.427 -0.81 +0.54", "As3 1.423 1.448 1.424 -0.81 +0.54", "As4 -1.448 -1.423 1.424 -0.81 +0.54", "As5 1.423 -1.424 -1.448 -0.81 +0.54", "Ga6 2.869 -0.037 2.870 +0.67 +0.57", "Ga7 2.869 -2.869 0.038 +0.67 +0.57", "Ga8 0.037 -2.869 2.870 +0.67 +0.57", "Ga9 2.871 0.059 -2.889 +0.67 +0.56", "Ga10 2.870 2.890 -0.058 +0.67 +0.56", "Ga11 -0.059 -2.872 -2.889 +0.67 +0.56", "Ga12 -2.890 -2.871 -0.058 +0.67 +0.56", "Ga13 -2.890 0.059 2.872 +0.67 +0.56", "Ga14 -0.060 2.890 2.872 +0.67 +0.56", "Ga15 0.039 2.888 -2.887 +0.67 +0.57", "Ga16 -2.888 -0.039 -2.886 +0.67 +0.57", "Ga17 -2.888 2.888 0.040 +0.67 +0.57"]}, "primitive_cell_Å": ["2.8340 -2.8341 0.0000", "-2.8340 0.0000 -2.8340", "2.8340 2.8341 0.0000"], "supercell_matrix": [[3, 6, 3], [3, 0, 3], [3, 0, -3]], "nearest_image_Å": 17}, "run_times": ["r²SCAN relaxation in VASP, with core levels and a triplet's single point (216 atoms): 1,351 s on 16 vCPUs (AMD EPYC).", "r²SCAN relaxation of the perfect cell in VASP, with core levels (216 atoms): 655 s on 16 vCPUs (AMD EPYC).", "r²SCAN single point in VASP, and its Bader charges in critic2, 2 runs (216 atoms): 976 to 1,029 s each on 16 vCPUs (AMD EPYC, Intel Xeon).", "r²SCAN single points without a core hole and with each, in VASP, from a semilocal warm-up, 4 runs (216 atoms): 730 to 1,462 s each on 16 vCPUs (AMD EPYC, Intel Xeon).", "HSE06 single point without a core hole, in VASP, from a semilocal warm-up, 4 runs (216 atoms): 1,531 to 2,547 s each on 16 vCPUs (AMD EPYC).", "HSE06 single point with a core hole, in VASP, from a semilocal warm-up, 4 runs (216 atoms): 1,613 to 2,737 s each on 16 vCPUs (AMD EPYC, Intel Xeon).", "PBEsol single points without a core hole and with each, in VASP, from a semilocal warm-up, 4 runs (216 atoms): 476 to 635 s each on 16 vCPUs (AMD EPYC, Intel Xeon).", "PBEsol single point without a core hole, in VASP, from a semilocal warm-up (216 atoms): 140 s on 16 vCPUs (Intel Xeon)."]}